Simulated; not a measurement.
{"formula": "Cu3Sn", "space_group": "Cmcm", "property": "relaxed structure and ground state", "method": {"name": "LDA", "program": "dft", "in_general": "The crystal is relaxed with density functional theory in a plane-wave PAW code, using LDA, the local density approximation, with spin. DFT starts from a learned potential's guess (PET-MAD or PET-OMat) where that lies near the starting structure, and from the starting structure too where the guess goes far. A few collinear magnetic orders are tried wherever a moment survives, and the relaxation keeps the starting symmetry unless such an order lowers it. All this is at 0 K, for perfectly ordered crystals, without zero-point energy, spin–orbit coupling, a Hubbard U or long-range dispersion forces.", "caveats": ["Its PAW files were made for PBE, and in tests two programs' LDA formation energies typically differed by 0.01 eV per atom, and by 0.02 in oxides."]}, "values": {"volume_Å3_per_atom": 13.34, "density_g_per_cm3": 9.62, "formation_energy_eV_per_atom": -0.002, "band_gap_eV": 0.0, "magnetic_order": "none"}, "structure": {"cell": {"a": 5.383, "b": 47.263, "c": 4.196}, "sites": [["Cu", "4c", 0, 0.0299, 0.25], ["Cu", "4c", 0, 0.1289, 0.25], ["Cu", "4c", 0, 0.2293, 0.25], ["Cu", "4c", 0, 0.3297, 0.25], ["Cu", "4c", 0, 0.4305, 0.25], ["Cu", "8g", 0.2376, 0.9844, 0.25], ["Cu", "8g", 0.2432, 0.5843, 0.25], ["Cu", "8g", 0.2456, 0.6846, 0.25], ["Cu", "8g", 0.2464, 0.7847, 0.25], ["Cu", "8g", 0.2487, 0.8847, 0.25], ["Sn", "4c", 0, 0.5341, 0.25], ["Sn", "4c", 0, 0.6346, 0.25], ["Sn", "4c", 0, 0.7347, 0.25], ["Sn", "4c", 0, 0.8347, 0.25], ["Sn", "4c", 0, 0.9339, 0.25]], "relaxed_in": "LDA", "starting_structure": "a measured one from the Crystallography Open Database", "before_relaxation": {"space_group": "Cmcm", "cell": {"a": 5.52, "b": 47.79, "c": 4.333}, "sites": [["Cu", "4c", 0, 0.0309, 0.25], ["Cu", "4c", 0, 0.1304, 0.25], ["Cu", "4c", 0, 0.2308, 0.25], ["Cu", "4c", 0, 0.3308, 0.25], ["Cu", "4c", 0, 0.4314, 0.25], ["Cu", "8g", 0.2385, 0.984, 0.25], ["Cu", "8g", 0.2466, 0.5841, 0.25], ["Cu", "8g", 0.2474, 0.6843, 0.25], ["Cu", "8g", 0.248, 0.784, 0.25], ["Cu", "8g", 0.2489, 0.8838, 0.25], ["Sn", "4c", 0, 0.5338, 0.25], ["Sn", "4c", 0, 0.6338, 0.25], ["Sn", "4c", 0, 0.7339, 0.25], ["Sn", "4c", 0, 0.8337, 0.25], ["Sn", "4c", 0, 0.9332, 0.25]]}}, "measured": ["Measured at 293 K: a = 5.520 Å, b = 47.790 Å and c = 4.333 Å (Müller and Lidin, Acta Crystallographica B, 2014; COD 2310774). The relaxed volume is 6.6% smaller. In the measured cell, the relaxed fractional coordinates put every atom within 0.08 Å of its measured place."], "notes_on_the_results": {"notes": ["Relaxed Cu₃Sn: space group Cmcm, 40 atoms in the primitive cell, 13.34 Å³ per atom, 9.62 g/cm³", "Neighbours: Cu1, Cu3, Cu4 and Cu5 have 8 Cu (6 at 2.50 to 2.57 and 2 at 2.92 to 2.95 Å) and 4 Sn at 2.68 to 2.71 Å [anticuboctahedron]. Cu2 has 8 Cu (2 at 2.52, 4 at 2.57 and 2 at 2.97 Å) and 4 Sn at 2.71 Å [anticuboctahedron]. Cu6, Cu7, Cu8, Cu9 and Cu10 have 8 Cu at 2.50 to 2.97 Å and 4 Sn at 2.66 to 2.74 Å [anticuboctahedron]. Sn1, Sn2, Sn3, Sn4 and Sn5 have 12 Cu at 2.66 to 2.74 Å [anticuboctahedron]. The shortest Sn–Sn distance is 3.71 Å.", "Formation energy: −0.002 eV per atom, from fcc Cu (space group Fm-3m) and white Sn (space group I4_1/amd; LDA puts this form 18 meV per atom lower than grey Sn).", "Magnetism: no moments. No lower state came from starting with parallel spins.", "Band gap (LDA): none, so it is a metal. The density of states at the Fermi level, averaged over about 0.1 eV, is 0.24 per eV per atom."]}, "run_times": {"this_calculation": ["The learned potential PET-MAD, first guess at the structure, which DFT may not use (40 atoms): 15 s on 4 vCPUs (Intel Xeon).", "LDA single point, 2 runs (40 atoms): 43 s (70 k-points, light settings) and 87 s (30 k-points, spin-polarised) on 4 vCPUs (AMD EPYC).", "LDA single point, 3 runs (40 atoms): from 51 s (70 k-points, spin-polarised, light settings) to 61 s (192 k-points) on 16 vCPUs (Intel Xeon), summing to 2.8 min.", "LDA relaxation, 2 runs (40 atoms, 5 steps): 47 s (70 k-points) and 98 s (192 k-points) on 16 vCPUs (AMD EPYC).", "LDA single point with band energies (40 atoms, 90 k-points, bands at 102 k-points): 90 s on 16 vCPUs (Intel Xeon).", "Together these used 2.0 vCPU-hours."]}}